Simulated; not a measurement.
{"formula": "BaYAgSe3", "space_group": "P2_1/m", "property": "band gap", "method": {"name": "HSE06, without phonons or spin–orbit coupling, but for the values that name the coupling", "program": "dft", "known_error": "In our tests on 80 compounds of Cu or Ag, HSE06 missed the measured gap by 0.35 eV on average, and was usually too narrow."}, "notes": ["Coordinates of k are in the reciprocal axes of the conventional cell."], "structure": {"cell": {"a": 8.602, "b": 4.232, "c": 9.459, "beta": 105.95}, "sites": [["Ag", "2e", 0.0858, 0.25, 0.0883], ["Ba", "2e", 0.207, 0.25, 0.7493], ["Y", "2e", 0.6787, 0.25, 0.6587], ["Se", "2e", 0.1033, 0.25, 0.3721], ["Se", "2e", 0.5503, 0.25, 0.3448], ["Se", "2e", 0.7471, 0.25, 0.9718]], "relaxed_in": "r²SCAN+rVV10", "starting_structure": "a calculated one from the Alexandria database"}, "values": {"band_gap_eV": 1.7, "gap_type": "indirect", "valence_top_at": "Γ", "conduction_bottom_at": "zone-boundary point k = (0, 0, 0.5)", "least_direct_gap_eV": 1.79, "least_direct_gap_at": "Γ", "band_gap_with_spin_orbit_eV": 1.67}, "ground_state": {"method": "r²SCAN+rVV10", "program": "dft", "energy_above_hull_meV_per_atom": 8, "band_gap_eV": 1.21, "magnetic_order": "none"}, "notes_on_the_results": {"notes": ["The gap with spin–orbit coupling is HSE06's, less the 0.03 eV that the coupling takes from the gap in r²SCAN on this structure.", "The remaining notes are on the crystal's structure and ground state.", "The crystal lies 8 meV per atom above another structure of this formula, a measured one (COD 1509225) in space group Cmcm."]}, "run_times": {"this_property": ["HSE06 single point with band energies (12 atoms, 48 k-points, bands at 2 k-points): 41 s on 16 vCPUs (AMD EPYC).", "r²SCAN single point, 2 runs (12 atoms): 13 s (32 k-points) and 28 s (120 k-points) on 4 vCPUs (AMD EPYC).", "r²SCAN single point with band energies (12 atoms, 32 k-points, bands at 72 k-points): 13 s on 16 vCPUs (AMD EPYC).", "r²SCAN single point with band energies (12 atoms, 32 k-points, bands at 13 k-points): 17 s on 4 vCPUs (AMD EPYC).", "r²SCAN+SOC single point with band energies (12 atoms, 32 k-points, with a search for the band edges over many further k-points): 20 s on 16 vCPUs (AMD EPYC).", "Together these used 24 vCPU-minutes.", "Of these, the runs added for a study of the band edges with spin–orbit coupling (methods run: r²SCAN, r²SCAN+SOC) used 13 vCPU-minutes.", "A calculation may also rest on runs that weren't added for it."]}}